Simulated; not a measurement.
{"formula": "CsKSn2Sb2", "space_group": "P3m1", "property": "orbital make-up of the electronic states", "method": {"name": "r²SCAN+rVV10, with Löwdin's projections of the states", "program": "our DFT code", "known_error": "In our tests on 61 crystals, our DFT code and VASP agreed within 0.05 eV on a centre and 1 point on a share nine times in ten, but another choice of orbitals often changes a share by 10 to 60% of itself, and typically moves a centre by 0.1 eV, or by 0.3 for an early metal's d and 0.7 for a metal's p."}, "notes": ["Our DFT code projects the states on free atoms' orbitals, made orthogonal by Löwdin's method, and our own script averages over energy, so counts and shares are approximate.", "A shell's centre is the mean energy of the middle 80% of its filled states, over all its element's atoms, and its marks are the means around their 10% and 90% points. Its count includes its share of the bonds, so a formally empty shell has one too.", "Energies are from the valence-band top, and states are counted down to −17 eV. A shell may have gaps between its marks, so its centre is a mean and needn't be a level. Weight in a distant band can pull a mark far out, and the centre too.", "The shares of the highest filled and the lowest empty state are means over any states that are degenerate with them. Those within 0.3 eV can differ, since a flatter band nearby can outweigh that state.", "The rest of the states lies in shells that aren't named, such as most elements' outer s, or in no orbital, as between the atoms. Most metals' empty p shells aren't projected on, so their neighbours' counts and shares take in part of that weight.", "The empty d shell of Cs isn't projected on, so the other atoms' shares take in part of that weight.", "These states are calculated without spin–orbit coupling, which would split Cs 5p, Sb 5p and Sn 5p.", "The remaining notes are on the crystal's structure and ground state.", "Without spin–orbit coupling, a narrow gap in r²SCAN+rVV10 of a compound of Sb, Te, Hg or Tl can be too wide as well as too narrow.", "With spin–orbit coupling a gap in r²SCAN+rVV10 is usually too narrow, so it needn't be nearer the real one than the gap without."], "values": {"filled_shells": {"Cs 5p": {"electrons_per_atom": 5.9, "centre_eV": -10.13, "lower_mark_eV": -10.6, "upper_mark_eV": -9.7}, "K 3p": {"electrons_per_atom": 6.0, "centre_eV": -15.14, "lower_mark_eV": -15.2, "upper_mark_eV": -15.1}, "Sn 5s": {"electrons_per_atom": 1.6, "centre_eV": -6.99, "lower_mark_eV": -10.3, "upper_mark_eV": -3.0}, "Sn 5p": {"electrons_per_atom": 2.6, "centre_eV": -2.6, "lower_mark_eV": null, "upper_mark_eV": -1.1}, "Sb 5s": {"electrons_per_atom": 1.7, "centre_eV": -9.26, "lower_mark_eV": -10.8, "upper_mark_eV": -5.5}, "Sb 5p": {"electrons_per_atom": 3.7, "centre_eV": -2.53, "lower_mark_eV": -6.1, "upper_mark_eV": -1.1}}, "shares_within_0.3_eV_of_the_valence_band_top_percent": {"Sb 5p": 52, "Sn 5p": 27, "Sn 5s": 9, "Sb 5s": 1, "the rest": 10}, "shares_within_0.3_eV_of_the_conduction_band_bottom_percent": {"Sn 5p": 37, "Sb 5p": 19, "Sb 5s": 9, "Sn 5s": 8, "the rest": 27}, "shares_of_the_highest_filled_state_percent": {"Sb 5p": 60, "Sn 5p": 20, "Sn 5s": 14, "the rest": 6}, "shares_of_the_lowest_empty_state_percent": {"Sn 5p": 44, "Sb 5s": 24, "Sn 5s": 9, "the rest": 23}}, "structure": {"cell": {"a": 4.423, "c": 13.56}, "sites": [["Cs", "1a", 0, 0, 0], ["K", "1b", "1/3", "2/3", 0.5006], ["Sn", "1c", "2/3", "1/3", 0.2178], ["Sn", "1c", "2/3", "1/3", 0.6915], ["Sb", "1a", 0, 0, 0.3214], ["Sb", "1b", "1/3", "2/3", 0.795]], "relaxed_in": "r²SCAN+rVV10", "starting_structure": "a calculated one from the Open Quantum Materials Database"}, "ground_state": {"method": "r²SCAN+rVV10", "program": "our DFT code", "energy_above_hull_meV_per_atom": 0, "magnetic_order": "none"}, "notes_on_the_results": {"notes": ["Part of Sn 5p lies far down, among the s bands, which pull its lower mark down to −7.9 eV, so that isn't given as a value.", "The highest energy at which Cs 5p holds most of the states is −9.78 eV, with no empty range between that and the next filled states. The highest energy at which K 3p holds most of the states is −15.08 eV, and the next band begins 3.70 eV above that."]}, "run_times": {"this_property": ["Our DFT code, r²SCAN+rVV10 single point with density of states (6 atoms, 192 k-points, 900-point k-mesh for the density of states): 28 s on 16 vCPUs (Intel Xeon)."]}}